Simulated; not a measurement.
{"formula": "LaZn2Sb2", "space_group": "Cmcm", "property": "relaxed structure and formation energy", "method": {"name": "r²SCAN", "program": "dft", "known_error": "On compounds other than oxides and halides in our tests, it missed measured formation enthalpies by 0.06 eV per atom and volumes by 1.6% on average. Its competing phases and elements may have used any of our builds. Put on one zero, their energies agreed within 0.13 meV per atom in nine of ten, but about one magnetic run in fifty ended in another state."}, "notes": ["A learned potential took the relaxation's first steps, and DFT finished it. No distortion of lower symmetry was looked for, except any that an order of spins or orbitals brings, so the crystal may be unstable against one.", "The values with spin–orbit coupling rest on a further run, with no atom moved. All the others leave it out.", "The hull is built from a list of measured and predicted phases of these elements, in the same method. Most of those were relaxed by a learned potential and then loosely by DFT, which in a few left the potential's cell as it was.", "The states at the Fermi level are averaged over about 0.1 eV.", "A label such as Zn1 counts that element's sites, in the structure's order.", "The formation energy is relative to double hcp La, hcp Zn and rhombohedral Sb.", "Our list of phases has no other structure of this formula, so none was compared."], "values": {"formation_energy_eV_per_atom": -0.551, "energy_above_hull_meV_per_atom": 118, "cohesive_energy_eV_per_atom": 2.94, "band_gap_eV": 0.0, "states_at_fermi_level_per_eV_per_atom": 0.36, "unenhanced_sommerfeld_coefficient_mJ_per_K2_per_mol_of_atoms": 0.86, "density_g_per_cm3": 6.99, "volume_Å3_per_atom": 24.39, "magnetic_order": "none", "formation_energy_with_spin_orbit_eV_per_atom": -0.553, "band_gap_with_spin_orbit_eV": 0.0, "states_at_fermi_level_with_spin_orbit_per_eV_per_atom": 0.36, "dimensions_of_bonding": 3, "is_polar": false, "nearest_neighbours_Å": {"Zn–Zn": 2.58, "Zn–Sb": 2.88, "Sb–Sb": 3.03, "La–Sb": 3.26}, "neighbours": {"La": "8 Sb (4 at 3.26, 2 at 3.37 and 2 at 3.38 Å) and 2 Zn at 3.78 Å", "Zn1": "8 Zn (2 at 2.69, 2 at 2.82 and 4 at 3.04 Å), 2 Sb at 2.88 Å and 2 La at 3.78 Å [1 more Sb at 3.74 Å]", "Zn2": "8 Zn (2 at 2.58, 2 at 2.69 and 4 at 3.04 Å) and 2 Sb at 3.00 Å", "Sb1": "4 Zn (2 at 2.88 and 2 at 3.00 Å) and 4 La at 3.26 Å", "Sb2": "4 Sb at 3.03 Å and 4 La (2 at 3.37 and 2 at 3.38 Å)"}, "lowest_mixture_of_other_formulas": [{"formula": "La2ZnSb4", "space_group": "P-4m2", "share_of_atoms": 0.622, "formation_energy_eV_per_atom": -0.941, "structure_is_from": "the Materials Project"}, {"formula": "LaZn13", "space_group": "Fm-3c", "share_of_atoms": 0.311, "formation_energy_eV_per_atom": -0.249, "structure_is_from": "the Materials Project"}, {"formula": "ZnSb2", "space_group": "P2_1/c", "share_of_atoms": 0.067, "formation_energy_eV_per_atom": -0.097, "structure_is_by_analogy": true}], "energy_above_that_mixture_meV_per_atom": 118}, "structure": {"cell": {"a": 4.274, "b": 26.54, "c": 4.301}, "sites": [["La", "4c", 0, 0.1518, 0.25], ["Zn", "4c", 0, 0.5343, 0.25], ["Zn", "4c", 0, 0.973, 0.25], ["Sb", "4c", 0, 0.3936, 0.25], ["Sb", "4c", 0, 0.75, 0.25]], "relaxed_in": "r²SCAN", "before_relaxation": {"source": "a calculated one from the Alexandria database", "space_group": "Cmcm", "cell": {"a": 4.328, "b": 26.013, "c": 4.359}, "sites": [["La", "4c", 0, 0.1512, 0.25], ["Zn", "4c", 0, 0.5356, 0.25], ["Zn", "4c", 0, 0.9711, 0.25], ["Sb", "4c", 0, 0.39, 0.25], ["Sb", "4c", 0, 0.7499, 0.25]]}}, "notes_on_the_results": {"notes": ["No lower state came from starting with parallel spins."]}, "run_times": {"relaxation_and_ground_state": ["The learned potential PET-MAD, first guess at the structure, which DFT may not use (10 atoms): 20 s on 4 vCPUs (Intel Xeon).", "r²SCAN single point, 4 runs (10 atoms): from 8 s (60 k-points, spin-polarised) to 41 s (140 k-points, spin-polarised, light settings) on 4 vCPUs, summing to 91 s.", "r²SCAN single point (10 atoms, 480 k-points): 6 s on 16 vCPUs (AMD EPYC).", "r²SCAN relaxation (10 atoms, 243 k-points, 7 steps): 15 s on 16 vCPUs (AMD EPYC).", "r²SCAN single point with band energies (10 atoms, 243 k-points, bands at 182 k-points): 20 s on 16 vCPUs (Intel Xeon).", "r²SCAN single point with density of states (10 atoms, 100 k-points, 800-point k-mesh for the density of states): 13 s on 16 vCPUs (Intel Xeon).", "r²SCAN+SOC single point with density of states (10 atoms, 100 k-points, 800-point k-mesh for the density of states): 59 s on 16 vCPUs (Intel Xeon).", "Together these used 38 vCPU-minutes."]}}